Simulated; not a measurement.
{"formula": "Sc2Zr3Fe2", "space_group": "C2/m", "property": "relaxed structure and formation energy", "method": {"name": "r²SCAN", "program": "dft", "known_error": "On magnetic metals in our tests, it missed measured formation enthalpies by 0.08 eV per atom and volumes by 2% on average."}, "notes": ["A learned potential took the relaxation's first steps, and DFT finished it. No distortion of lower symmetry was looked for, except any that an order of spins or orbitals brings, so the crystal may be unstable against one.", "The hull is built from a list of measured and predicted phases of these elements, in the same method. Most of those were relaxed by a learned potential and then loosely by DFT, which in a few left the potential's cell as it was.", "In our tests the cohesive energies of 22 transition metals missed by 0.4 eV per atom on average, and a compound carries its elements' errors in proportion.", "The states at the Fermi level are averaged over about 0.1 eV.", "A label such as Zr1 counts that element's sites, in the structure's order.", "Our list of phases has no other structure of this formula, so none was compared.", "r²SCAN puts the magnetic metals Cr, Fe and Co too low in energy beside many of their compounds, so one that has been made can seem unstable, most of all where that element is among its competing phases. In our tests, the formation energies of CoSb, Co₂P, Zr₂Co, HfCo₂, FeGe, FeSi and Cr₃Si lay about 0.1 to 0.2 eV per atom above measured ones, but those of Pt's alloys with Cr or Fe (CrPt₃, FePt, FePt₃ and Fe₃Pt) lay about as far below.", "r²SCAN can give a metal moments that are too large, or that the real one lacks, and can choose the wrong order."], "structure": {"cell": {"a": 11.112, "b": 3.378, "c": 8.289, "beta": 116.66}, "sites": [["Sc", "4i", 0.3424, 0, 0.1877], ["Zr", "2a", 0, 0, 0], ["Zr", "4i", 0.1162, 0, 0.4363], ["Fe", "4i", 0.3253, 0, 0.7609]], "relaxed_in": "r²SCAN", "before_relaxation": {"source": "a calculated one from the Alexandria database", "space_group": "C2/m", "cell": {"a": 11.085, "b": 3.354, "c": 8.242, "beta": 116.27}, "sites": [["Sc", "4i", 0.3407, 0, 0.1881], ["Zr", "2a", 0, 0, 0], ["Zr", "4i", 0.1173, 0, 0.4368], ["Fe", "4i", 0.3259, 0, 0.7606]]}}, "values": {"formation_energy_eV_per_atom": 0.011, "energy_above_hull_meV_per_atom": 109, "cohesive_energy_eV_per_atom": 4.91, "band_gap_eV": 0.0, "states_at_fermi_level_per_eV_per_atom": 0.8, "unenhanced_sommerfeld_coefficient_mJ_per_K2_per_mol_of_atoms": 1.89, "density_g_per_cm3": 5.68, "volume_Å3_per_atom": 19.86, "magnetic_order": "antiferromagnetic", "kind_of_order_is_decided_in_this_method": true, "net_moment_μB_per_formula_unit": 0.0, "dimensions_of_bonding": 3, "is_polar": false, "nearest_neighbours_Å": {"Zr–Fe": 2.63, "Sc–Fe": 2.69}, "neighbours": {"Sc": "2 Fe at 2.69 Å (78° apart), 7 Zr (4 at 3.28, 2 at 3.39 and 1 at 3.40 Å) and 4 Sc (2 at 3.32 and 2 at 3.38 Å)", "Zr1": "4 Fe at 2.66 Å, 4 Zr (2 at 3.25 and 2 at 3.38 Å) and 6 Sc (4 at 3.28 and 2 at 3.40 Å)", "Zr2": "3 Fe (2 at 2.63 and 1 at 2.65 Å), 6 Zr at 3.16 to 3.38 Å and 4 Sc (2 at 3.28 and 2 at 3.39 Å)", "Fe": "5 Zr (2 at 2.63, 1 at 2.65 and 2 at 2.66 Å) and 2 Sc at 2.69 Å"}, "shortest_distances_of_other_pairs_Å": {"Fe–Fe": 3.38}, "lowest_mixture_of_other_formulas": [{"formula": "ScZrFe4", "space_group": "F-43m", "share_of_atoms": 0.429, "formation_energy_eV_per_atom": -0.211, "structure_is_from": "the Materials Project"}, {"formula": "ScZr8", "space_group": "P6/mmm", "share_of_atoms": 0.402, "formation_energy_eV_per_atom": -0.02, "structure_is_by_analogy": true}, {"formula": "Sc", "share_of_atoms": 0.17}], "energy_above_that_mixture_meV_per_atom": 109}, "notes_on_the_results": {"notes": ["The formation energy is relative to hcp Sc (ferromagnetic in r²SCAN, unlike the real metal; the moments lower it by about 40 meV per atom), ω-Zr (lower in r²SCAN than its usual form) and ferromagnetic bcc Fe."]}, "run_times": {"relaxation_and_ground_state": ["The learned potential PET-OMat, first guess at the structure, which DFT may not use (7 atoms): 12 s on 4 vCPUs (AMD EPYC).", "r²SCAN single point, 2 runs (7 atoms): 10 s (400 k-points, light settings) and 18 s (81 k-points, spin-polarised) on 4 vCPUs (AMD EPYC).", "r²SCAN single point, 24 runs (spin-polarised): from 11 s (7 atoms, 288 k-points, light settings) to 72 s (14 atoms, 200 k-points, light settings) on 16 vCPUs, summing to 12 min.", "r²SCAN relaxation, 2 runs (7 atoms, 288 k-points, spin-polarised): 1.8 min (7 steps) and 3.2 min (8 steps) on 16 vCPUs.", "r²SCAN single point with band energies (7 atoms, 735 k-points, bands at 424 k-points, spin-polarised): 71 s on 16 vCPUs (AMD EPYC).", "Together these used 5.0 vCPU-hours."]}}